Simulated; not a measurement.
{"formula": "FePtSbO6", "space_group": "P-31c", "property": "surface energy and band edges", "of": {"face": "(0 0 0 1)", "termination": "half a plane of Fe, with 3 O at 1.11 Å beneath it as cut"}, "method": {"name": "r²SCAN+U (U = 2.5 eV on Fe) on a slab, with HSE06 for the band edges that are marked so", "program": "dft", "known_error": "Magnets with a gap are untested, and on ten faces of other crystals ionisation energies were on average 0.8 eV too low in r²SCAN and 0.4 eV off in HSE06, and up to 1.7 and 1.1 too low. No slab in those tests had a U."}, "notes": ["The slab was started in the crystal's magnetic order, and no other was tried at the face.", "The band edges are the crystal's own, and leave out the face's states in the gap.", "The moments are sizes, for each element's outermost atoms, however deep those lie. Each is within a sphere whose radius is about 0.4 of its atom's shortest bond, so a change in that bond at the face changes the value by that alone.", "The cut leaves half of one plane on each side, and a face that ends in a whole plane can have very different values.", "The cut breaks 13.1 Fe–O (2.06 Å) bonds per nm², for the two new faces together.", "With a U, the d or f electrons at a face may have several states, and no other was sought.", "The slab is bare and stoichiometric. A learned potential (PET-OMat) chose its cut and starting positions, from which r²SCAN+U relaxed it, with its middle held. A reconstruction may have been missed.", "The values leave out spin–orbit coupling.", "The remaining notes are on the crystal's structure and ground state.", "In our tests on oxides, the gap in r²SCAN with a U missed measured ones by 0.5 eV on average, and was about as often too wide as too narrow.", "r²SCAN+U can choose the wrong magnetic order, or give one to a crystal that really has none."], "caution": "Some of these results are doubtful; see the notes after them.", "structure": {"cell": {"a": 5.134, "c": 8.672}, "sites": [["Fe", "2b", 0, 0, 0], ["Pt", "2c", "1/3", "2/3", 0.25], ["Sb", "2d", "2/3", "1/3", 0.25], ["O", "12i", 0.0025, 0.3404, 0.6277]], "relaxed_in": "r²SCAN+U (U = 2.5 eV on Fe)", "starting_structure": "a calculated one from the Alexandria database", "slab": {"atoms": 108, "thickness_A": 26.0, "surface_cell": {"a": 5.13, "b": 8.89, "gamma": 90.0}}}, "values": {"surface_energy_J_per_m2": 0.84, "ionisation_energy_eV": 8.21, "electron_affinity_eV": 6.64, "ionisation_energy_hse06_eV": 9.21, "electron_affinity_hse06_eV": 6.52, "gap_at_face_eV": 1.11, "filled_surface_states_above_valence_top_eV": 0.46, "tensile_surface_stress_averaged_over_directions_N_per_m": -4.3, "outer_atoms_move_out_from_slab_middle_A": {"Fe": -1.51}, "moment_within_spheres_of_topmost_atoms_μB": {"Fe": 3.84}, "their_moment_within_spheres_in_the_crystal_μB": {"Fe": 4.06}}, "ground_state": {"method": "r²SCAN+U", "program": "dft", "energy_above_hull_meV_per_atom": 64, "magnetic_order": "antiferromagnetic"}, "notes_on_the_results": {"notes": ["Relaxing forms new Fe–O bonds of 2.18 Å in place of severed ones.", "It moves Fe atoms by up to 1.5 Å, so the values are of a face that has rearranged, and may no longer end as it was cut."]}, "run_times": {"this_property": ["The learned potential PET-OMat, first guess at the structure, which DFT may not use (18 atoms): 8 s on 4 vCPUs (Intel Xeon).", "The learned potential PET-OMat, screening and relaxations of candidate slabs, 4 runs: from 83 s (at most 96 atoms, 1 face) to 6.5 min (at most 96 atoms, 11 faces) on 16 vCPUs, summing to 13 min.", "r²SCAN+U relaxation in a fixed cell, 9 runs (spin-polarised, cell with vacuum): from 61 s (54 atoms, 8 k-points, 7 steps) to 13 min (72 atoms, 40 k-points, 14 steps) on 16 vCPUs, summing to 38 min.", "r²SCAN+U single point, 15 runs (spin-polarised): from 27 s (18 atoms, 198 k-points) to 11 min (108 atoms, 77 k-points, cell with vacuum) on 16 vCPUs, summing to 39 min.", "r²SCAN+U single point with band energies, 4 runs (spin-polarised, cell with vacuum): from 3.8 min (90 atoms, 24 k-points, bands at 29 k-points) to 11 min (108 atoms, 77 k-points, bands at 29 k-points) on 16 vCPUs (AMD EPYC), summing to 25 min.", "r²SCAN+U single point with band energies (18 atoms, 48 k-points, bands at 1 k-point, spin-polarised): 13 s on 4 vCPUs (AMD EPYC).", "HSE06 single point with band energies (18 atoms, 48 k-points, bands at 2 k-points, spin-polarised): 49 s on 16 vCPUs (AMD EPYC).", "HSE06 single point, 4 runs (spin-polarised, cell with vacuum): from 4.6 min (54 atoms, 8 k-points) to 23 min (72 atoms, 12 k-points) on 16 vCPUs, summing to 46 min.", "Together these used 43 vCPU-hours.", "These runs were for 4 cuts of its faces together."]}}